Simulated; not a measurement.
{"formula": "Gd3AlO", "space_group": "Pm-3m", "property": "relaxed structure and formation energy", "method": {"name": "r²SCAN", "program": "dft", "known_error": "On compounds other than oxides and halides in our tests, it missed measured formation enthalpies by 0.06 eV per atom and volumes by 1.6% on average. Its competing phases and elements may have used one too. Put on one zero, their energies agreed within 0.13 meV per atom in nine of ten, but about one magnetic run in fifty ended in another state."}, "notes": ["A learned potential took the relaxation's first steps, and DFT finished it. No distortion of lower symmetry was looked for, except any that an order of spins or orbitals brings, so the crystal may be unstable against one.", "The hull is built from a list of measured and predicted phases of these elements, in the same method. Most of those were relaxed by a learned potential and then loosely by DFT, which in a few left the potential's cell as it was.", "The states at the Fermi level are averaged over about 0.1 eV.", "The formation energy is relative to ferromagnetic hcp Gd, fcc Al and O₂ molecules.", "Our list of phases has no other structure of this formula, so none was compared.", "r²SCAN can choose the wrong magnetic order in a metal."], "caution": "Some of these results are doubtful; see the notes after them.", "structure": {"cell": {"a": 4.781}, "sites": [["Gd", "3c", 0, 0.5, 0.5], ["Al", "1a", 0, 0, 0], ["O", "1b", 0.5, 0.5, 0.5]], "relaxed_in": "r²SCAN", "before_relaxation": {"source": "a calculated one, made by putting other elements into a structure from the Materials Project or the Crystallography Open Database and relaxing it with the learned potential PET-OMat", "space_group": "Pm-3m", "cell": {"a": 4.802}, "sites": [["Gd", "3c", 0, 0.5, 0.5], ["Al", "1a", 0, 0, 0], ["O", "1b", 0.5, 0.5, 0.5]]}}, "values": {"formation_energy_eV_per_atom": -1.427, "energy_above_hull_meV_per_atom": 20, "cohesive_energy_eV_per_atom": 5.13, "band_gap_eV": 0.0, "states_at_fermi_level_per_eV_per_atom": 0.36, "unenhanced_sommerfeld_coefficient_mJ_per_K2_per_mol_of_atoms": 0.86, "density_g_per_cm3": 7.82, "volume_Å3_per_atom": 21.86, "magnetic_order": "antiferromagnetic", "kind_of_order_is_decided_in_this_method": true, "net_moment_μB_per_formula_unit": 0.0, "dimensions_of_bonding": 3, "is_polar": false, "nearest_neighbours_Å": {"Gd–O": 2.39, "Gd–Al": 3.38}, "neighbours": {"Gd": "2 O at 2.39 Å (180° apart), 8 Gd at 3.38 Å and 4 Al at 3.38 Å", "Al": "12 Gd at 3.38 Å [cuboctahedron]", "O": "6 Gd at 2.39 Å [OGd₆ octahedron]"}, "lowest_mixture_of_other_formulas": [{"formula": "Gd3Al2", "space_group": "P4_2/mnm", "share_of_atoms": 0.5, "formation_energy_eV_per_atom": -0.413, "structure_is_by_analogy": true}, {"formula": "Gd2O3", "space_group": "Ia-3", "share_of_atoms": 0.333, "formation_energy_eV_per_atom": -3.722, "structure_is_from": "the Materials Project"}, {"formula": "Gd", "share_of_atoms": 0.167}], "energy_above_that_mixture_meV_per_atom": 20}, "notes_on_the_results": {"notes": ["The relaxed crystal is itself among the listed phases, one built by analogy with a form of La₃AlO.", "In its magnetic order, a distortion strains the crystal by up to 0.9%, which is averaged out in the structure that is given."]}, "run_times": {"relaxation_and_ground_state": ["r²SCAN single point, 9 runs (spin-polarised): from 7 s (5 atoms, 5×5×5 k-mesh) to 24 s (10 atoms, 216 k-points, light settings) on 4 vCPUs (AMD EPYC), summing to 2.2 min.", "r²SCAN single point (10 atoms, 432 k-points, spin-polarised): 10 s on 16 vCPUs (AMD EPYC).", "r²SCAN relaxation (5 atoms, 500 k-points, spin-polarised, 4 steps): 14 s on 4 vCPUs (AMD EPYC).", "r²SCAN relaxation (10 atoms, 6×6×6 k-mesh, spin-polarised, 5 steps): 13 s on 16 vCPUs (AMD EPYC).", "r²SCAN single point with band energies (10 atoms, 432 k-points, bands at 111 k-points, spin-polarised): 17 s on 16 vCPUs (AMD EPYC).", "Together these used 20 vCPU-minutes."]}}